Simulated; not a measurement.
{"formula": "Ba2Si5N8", "space_group": "Pmn2_1", "property": "point defect", "of": {"defect": "La on Ba's site", "site": ["Ba", "2a", 0, 0.1201, 0]}, "method": {"name": "HSE06 supercell at one k-point, with the atoms held where r²SCAN left them after a search in PBEsol, and corrected for its size", "program": "VASP 6.6.1, with our DFT code for the band gap and the permittivities, and pydefect 0.10.1 for the correction"}, "notes": ["Charges from +1 to −1 were calculated, in a supercell of 120 atoms whose images lie 11.7 Å apart. There, at one mean-value k-point, away from Γ, VASP relaxed twelve defect structures with PBEsol, and then, with r²SCAN, the best at each charge that the defect held. A relaxation stops, often at its first step in the second functional, once it is predicted to gain under 4 meV more in the first or 8 meV in the second, and that gain is counted. One that runs out of steps may have up to 50 meV left. The size correction (after Kumagai and Oba) uses a static permittivity of 10.2 to 12.2 by axis. Of two sites it is on the one that is lowest at a charge of +1, by 0.01 eV in PBEsol. Its other charges were started only there, and on another site its levels may differ.", "Only the nearest neighbours are listed, so longer bonds may be left out.", "The remaining notes are on the crystal's structure and ground state.", "The gap in r²SCAN is typically 20 to 30% too narrow, by our tests."], "caution": "Some of these results are doubtful; see the notes after them.", "values": {"host_band_gap_eV": 4.13, "stable_charges": null, "transition_levels": [{"charges": "+1/0", "above_valence_band_eV": null, "below_conduction_band_eV": null}]}, "structure": {"cell": {"a": 5.784, "b": 6.968, "c": 9.387}, "sites": [["Ba", "2a", 0, 0.1201, 0], ["Ba", "2a", 0, 0.1442, 0.3676], ["Si", "2a", 0, 0.5804, 0.9072], ["Si", "2a", 0, 0.6001, 0.4712], ["Si", "2a", 0, 0.9475, 0.6903], ["Si", "4b", 0.2493, 0.6639, 0.1887], ["N", "2a", 0, 0.4235, 0.6031], ["N", "2a", 0, 0.5818, 0.0973], ["N", "2a", 0, 0.8014, 0.8386], ["N", "2a", 0, 0.8242, 0.5327], ["N", "4b", 0.2383, 0.0947, 0.6982], ["N", "4b", 0.2469, 0.554, 0.3611]], "relaxed_in": "r²SCAN", "starting_structure": "a calculated one from the Materials Project"}, "ground_state": {"method": "r²SCAN", "program": "our DFT code", "energy_above_hull_meV_per_atom": 0, "magnetic_order": "none"}, "notes_on_the_results": {"notes": ["VASP then ran HSE06 on two of the defect's structures and on the perfect cell, with the atoms held. Those are the states that were stable in r²SCAN or might become so, with any other spin that lay lowest in PBEsol but that neither of the two could hold, and the hybrid hasn't tested any other charge. The valence-band top is the perfect cell's highest level, moved by r²SCAN's step from its k-point to the true top, and the gap of 4.1 eV is HSE06's by our DFT code.", "The study in r²SCAN has these doubts. At a charge of 0 the electron settles on La, whose empty 4f levels r²SCAN puts too low, so that charge's energy and levels aren't settled. The hybrid ran only on its structures, so a level beside a charge of 0 isn't settled here either.", "As the Fermi level rises through the gap, the defect's charge seems to go from +1 to 0. (+1/0) isn't settled: at a charge of 0, the study in r²SCAN, with self-interaction taken out, traps its electron, and the hybrid binds it less than that study does, and by under 0.6 eV if at all, on a structure from that study. It isn't known whether the defect can turn negative.", "Counting from the valence-band top, the study from r²SCAN's energies, in the same gap, has (+1/0) at 3.30 eV. That study's energy at a charge of 0 isn't plain r²SCAN's, whose self-interaction tends to spread a carrier. The trapped electron's energy is taken from its orbital, as calculated in the same structure without that carrier. Not all of that study's levels are settled.", "At a charge of +1, it has 9 N at 2.47 to 3.03 Å and 1 Si at 3.02 Å, where Ba had 9 N at 2.69 to 3.16 Å and 1 Si at 3.15 Å.", "With self-interaction taken out, the study in r²SCAN traps an electron 0.83 eV from the conduction-band bottom, at a charge of 0. Methods can differ by half an eV or more on such a carrier, even on one structure.", "Where La has a partly filled d or f shell, its levels are less sure, since its structures and spins come from semilocal functionals, and a hybrid too can misplace such a shell. At a charge of −1 the extra electrons spread widely from each of the search's usual starting structures that settled in PBEsol, whose conduction band lies too low. So four distorted starting structures were relaxed again at a k-point where that band lies 0.20 eV higher. The lowest structure that kept those electrons localised gave no such state back at the usual k-point, with its atoms held. A DX centre isn't ruled out.", "These further numbers aren't settled. A state at a charge of 0 isn't counted, since a carrier is bound less than in r²SCAN with its self-interaction taken out. If it is counted, then by HSE06's own states, at +1 and 0, (+1/0) lies 0.49 eV below the conduction-band bottom.", "No starting structure put a second electron into the first one's distortion, so a state with two may lie lower than any here, which would deepen its level or add one.", "HSE06 often makes so wide a gap too narrow, by a few tenths of an eV or, in the widest, by over 2 eV, so levels may lie further from one edge or both than is given, and one just inside the true gap may be missed."], "on_the_method": {"known_error": "Twenty donors' levels were 0.13 eV from measured ones on average, but the eight deeper than 0.1 eV were 0.3 off and the worst 1.2."}}, "run_times": {"this_property": ["Our DFT code, r²SCAN single point (30 atoms, 24 k-points): 14 s on 4 vCPUs (AMD EPYC).", "Our DFT code, HSE06 single point with band energies (30 atoms, 18 k-points, bands at 2 k-points): 1.9 min on 16 vCPUs (AMD EPYC).", "Our DFT code, r²SCAN single point with band energies (30 atoms, 75 k-points, bands at 4 k-points): 9 s on 16 vCPUs (AMD EPYC).", "Our DFT code, r²SCAN DFPT Γ-point phonons, permittivity and Born charges with their ground state (30 atoms, 24 k-points, further k-points of its own for the field's response): 82 s on 16 vCPUs (AMD EPYC).", "pydefect, finite-size charge corrections, 20 runs: 2 to 6 s each on 4 vCPUs, summing to 63 s.", "Its runs, timed or not, include those on the perfect crystal, and the semilocal search for the defect's structures."]}}